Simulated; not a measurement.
{"formula": "MoBr2Cl", "space_group": "Pmmn", "property": "band gap", "method": {"name": "HSE06, without phonons or spin–orbit coupling", "program": "dft", "known_error": "In our one test on a magnet of a 4d or 5d metal HSE06's gap was about 2 eV wider than the measured one, and in 44 magnetic insulators of 3d metals it missed by 0.7 eV on average."}, "notes": ["Excitations within a partly filled d shell can absorb light far below this gap.", "An atomic sphere holds only a third to three quarters of a 4d or 5d ion's spin.", "Coordinates of k are in the reciprocal axes of the conventional cell.", "The remaining notes are on the crystal's structure and ground state.", "r²SCAN+U+rVV10 can choose the wrong magnetic order, or give one to a crystal that really has none."], "caution": "The crystal's structure or ground state is in some doubt; see the notes after the results.", "structure": {"origin_choice": 2, "cell": {"a": 6.347, "b": 11.121, "c": 6.475}, "sites": [["Mo", "4f", -0.0023, 0.25, 0.2422], ["Br", "2a", 0.25, 0.25, 0.9219], ["Br", "2b", 0.25, 0.75, 0.4345], ["Br", "4e", 0.25, 0.0879, 0.398], ["Cl", "4e", 0.25, 0.6, 0.9039]], "relaxed_in": "r²SCAN+U+rVV10 (U = 2.7 eV on Mo)", "starting_structure": "a calculated one, made by putting other elements into a structure from the Materials Project or the Crystallography Open Database and relaxing it with the learned potential PET-OMat"}, "values": {"band_gap_eV": 3.16, "gap_type": "direct", "valence_top_at": "zone-boundary point k = (0.5, 0, 0.5)", "conduction_bottom_at": "zone-boundary point k = (0.5, 0, 0.5)", "least_direct_gap_eV": 3.16, "sizes_of_the_largest_moments_within_atomic_spheres_μB": {"Mo": 2.01}}, "ground_state": {"method": "r²SCAN+U+rVV10", "program": "dft", "energy_above_hull_meV_per_atom": 38, "band_gap_eV": 3.18, "magnetic_order": "antiferromagnetic"}, "notes_on_the_results": {"notes": ["The valence bands are as high at the zone-boundary point k = (0.5, 0.5, 0.5), to within 0.01 eV.", "The conduction bands are as low at the zone-boundary point k = (0.5, 0, 0), to within 0.01 eV.", "The remaining notes are on the crystal's structure and ground state.", "The crystal's relaxation moved far from the starting structure.", "A U works against bonds between atoms of Mo or W, and favours moments in their place. In this crystal, atoms of Mo or W have moments, and their polyhedra share edges or faces. Not all such neighbours really bond. But if these do, their moments, their couplings and the gap may be false, and a form with shorter bonds may be more stable.", "The gap in r²SCAN+U+rVV10 may be too narrow, but a U on Mo or W can also open a gap in a crystal that is really a metal."]}, "run_times": {"this_property": ["HSE06 single point with band energies (16 atoms, 18 k-points, bands at 6 k-points, spin-polarised): 37 s on 16 vCPUs (AMD EPYC).", "PBEsol+U single point (16 atoms, 8 k-points, spin-polarised): 12 s on 4 vCPUs (Intel Xeon Platinum 8488C).", "HSE06 single point (16 atoms, 18 k-points, spin-polarised): 19 s on 16 vCPUs (AMD EPYC).", "Together these used 16 vCPU-minutes."]}}